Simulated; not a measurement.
{"formula": "Ti4Nb2In3C3", "space_group": "C2/c", "property": "Bader charges", "method": {"name": "r²SCAN, with Bader's analysis of the density", "program": "our DFT code", "known_error": "In our tests on over 100 crystals, our DFT code's and VASP's mean charges of an element differed by 0.01 e in the median, and by about 0.3 e at most, in perchlorates, where our DFT code's match a calculation with all the electrons."}, "notes": ["A Bader charge is not an oxidation state: in a salt it's usually smaller, and in an alloy it also counts how the atoms share the space.", "Our own script averages the atoms' charges, and gives any maximum of the density on a bond between two like atoms of a non-metal or metalloid to those atoms.", "Electrons between the atoms, as in an electride, count as an atom's unless the density has a maximum there."], "values": {"mean_charges_e": {"Ti": 1.47, "Nb": 1.24, "In": -0.74, "C": -2.05}, "mean_basin_volumes_Å3": {"Ti": 10.2, "Nb": 14.6, "In": 24.9, "C": 12.9}}, "structure": {"cell": {"a": 9.468, "b": 5.469, "c": 14.515, "beta": 102.54}, "sites": [["Ti", "8f", 0.1098, 0.0811, 0.0795], ["Ti", "8f", 0.2225, 0.0846, 0.4204], ["Nb", "8f", 0.0575, 0.4158, 0.9194], ["In", "4e", 0, 0.9205, 0.25], ["In", "8f", 0.1686, 0.4142, 0.2497], ["C", "4c", 0.25, 0.25, 0], ["C", "8f", 0.0844, 0.2465, 0.5]], "relaxed_in": "r²SCAN", "starting_structure": "a calculated one from the Open Quantum Materials Database"}, "ground_state": {"method": "r²SCAN", "program": "our DFT code", "energy_above_hull_meV_per_atom": 4, "magnetic_order": "none"}, "run_times": {"this_property": ["Our DFT code, r²SCAN single point with Bader charges (24 atoms, 243 k-points): 33 s on 16 vCPUs (Intel Xeon)."]}}